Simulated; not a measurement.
{"formula": "Tl2PtS2", "space_group": "Pbam", "property": "band gap", "method": {"name": "HSE06, without phonons or spin–orbit coupling, but for the values that name the coupling", "program": "dft", "known_error": "In our tests on nine compounds of Pd, Pt or Ir without moments, none an oxide, fluoride or chloride, HSE06 missed the measured gap by 0.3 eV on average, either way."}, "notes": ["HSE06's band edges were sought on its k-mesh, at points where the ground state's bands lie at or near their edges, and where its own levels pointed to a narrower gap. So a place that symmetry doesn't fix is usually taken from those bands, and is only rough.", "The change that spin–orbit coupling makes to the gap is from HSE06 made self-consistent with it.", "Coordinates of k are in the reciprocal axes of the conventional cell."], "values": {"band_gap_eV": 0.49, "gap_type": "indirect", "valence_top_at": "Γ", "conduction_bottom_at": "near k = (0.13, 0, 0.5)", "least_direct_gap_eV": 1.32, "least_direct_gap_at": "zone-boundary point k = (0, 0, 0.5)", "band_gap_with_spin_orbit_eV": 0.33, "least_direct_gap_with_spin_orbit_eV": 1.12}, "structure": {"cell": {"a": 6.107, "b": 11.181, "c": 3.562}, "sites": [["Tl", "4g", 0.0982, 0.344, 0], ["Pt", "2a", 0, 0, 0], ["S", "4h", 0.1652, 0.1062, 0.5]], "relaxed_in": "r²SCAN", "starting_structure": "a calculated one from the Alexandria database"}, "ground_state": {"method": "r²SCAN", "program": "dft", "energy_above_hull_meV_per_atom": 29, "band_gap_eV": 0.12, "band_gap_with_spin_orbit_eV": 0.0, "magnetic_order": "none"}, "run_times": {"this_property": ["HSE06 single point with band energies, 2 runs (10 atoms): 13 s (20 k-points, bands at 2 k-points) and 14 s (64 k-points, bands at 9 k-points) on 16 vCPUs.", "HSE06 single point (10 atoms, 64 k-points): 82 s on 16 vCPUs (Intel Xeon).", "HSE06+SOC single point with band energies (10 atoms, 20 k-points, bands at 2 k-points): 1.7 min on 16 vCPUs (Intel Xeon).", "Together these used 56 vCPU-minutes."]}}